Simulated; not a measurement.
{"property": "cleavage", "host": "PdGe", "host_structure": "MnP-type", "plane": "(1 0 1)", "series": ["The cleavage of MnP-type PdGe", "The cleavage of MnP-type crystals on (1 0 1)"], "definition": "The work of separation is the energy to part the crystal at a cut, per unit area, and so is the sum of the two new faces' energies. The rigid one moves the two sides apart with no atom relaxed, and the traction is its slope with the opening. The cut is the one with the lowest relaxed work that was found in the plane's own cell, and the lowest work also counts any wider cell that was searched. Griffith's toughness is the stress intensity at which a sharp mode-I crack on this plane releases the lowest work, by anisotropic elasticity in plane strain. It is given as a range over the directions of the crack's front. It leaves out lattice trapping and plastic flow, so a ductile metal's real toughness is far higher. The z axis is the plane's normal, so a slab's upper face is (1 0 1).", "method": "r²SCAN in VASP 6.6.1 (a patched build), on 32 atoms that are 17.0 Å thick, in a cell of 3.57 × 8.52 Å, with about 12.5 Å of vacuum once they're apart. The learned potential PET-MAD ranked 21 cuts of the plane's own cell, and searched the lowest for other forms, in 134 relaxations from shakes and bursts of heat. It searched 3 doubled cells likewise, for reconstructions and stepped cuts, in 1200 more. r²SCAN then relaxed the starts that are listed, and every value and structure here is DFT's. No atom was added or removed, and a reconstruction of a longer period would be missed. Proposed forms in which a layer peels off were left out, since in a metastable crystal they begin another phase. So were clean faces on which the search's heat or hard shakes had put an atom on another element's site, or sunk one metal below another, which takes diffusion. The slab's middle, with 8 of its atoms, was held as in the crystal. The rest was relaxed on 16 k-points, and the energy is on 48 k-points, with Methfessel–Paxton smearing of 0.2 eV and, where its faces differ, a dipole correction. A relaxation had that only if the slab has a gap and its two vacuum levels differ by over 1 eV. The closed cell has the same points in the plane, and its cut was opened by lengthening its third vector, with fewer points along that as it opens, which can move the curve's tail by up to 3% of the work. All values are from plane waves to 600 eV and the PAW datasets Pd_sv_GW and Ge_d_GW. Stresses were corrected for the basis's Pulay stress. Moments, parallel on each face, were tried on any d elements among the atoms that lose bonds. A magnetic state is given if it's over 4 meV lower, so where moments are just setting in, a traction can be too high by a few per cent of the peak. PBEsol, RPBE and r²SCAN+rVV10 repeated the key energies, and the traction at r²SCAN's peak, as single points on its structures, strained to their own lattices, but for r²SCAN+rVV10, which is on r²SCAN's. The other functionals had the starting moments of r²SCAN's magnetic states, and tried no others. Bader's charges are from critic2. Neighbours are listed out to 3.04 Å, or to 1.22 times the nearest one's distance if that is more, and gaps are those on the k-mesh. There is no spin–orbit coupling, zero-point motion or temperature.", "known_errors": "The main method missed its check against published measurements, most of them taken from abstracts or at second hand: Griffith's toughness was off by 64% (1.3 MPa√m) at the median of 12 measured planes of metallic crystals, and too low in 9, as plastic flow adds to the real one, and the order was right in 60% of the pairs whose measurements differ by over 30%. The plane of lowest toughness was one that is seen to cleave most readily in 36 of 47 crystals. In a sample of planes, a finer k-mesh or a thicker slab moved the work by under 1%, but by 3% where a face reconstructs deeply. Single points in a second code, our DFT code, on the same structures gave most works within 2%, and all within about 4%. With dispersion a slab still attracts its images: twice the vacuum raised such functionals' works by up to 0.013 J/m², which is 3% of a layered crystal's. A harder search of the wider cells was then added wherever a wider form competes, except in metallic elements, but such a plane may have a still lower one. The traction is that of the cut of the lowest rigid work, and on the learned potential another cut's peak is over 10% lower in 4% of planes.", "rigid_work_of_separation_J_per_m2": {"r2SCAN": 2.56, "PBEsol": 2.75, "RPBE": 1.851, "r2SCAN+rVV10": 3.1}, "relaxed_work_of_separation_J_per_m2": {"r2SCAN": 2.18, "PBEsol": 2.37, "RPBE": 1.501, "r2SCAN+rVV10": 2.7}, "agreement_on_the_lowest_work": "The methods span 1.2 J/m², or 55% of their mean size.", "peak_traction_GPa": {"r2SCAN": 18.5, "PBEsol": 20.0, "RPBE": 14.7, "r2SCAN+rVV10": 20.1}, "agreement_on_the_traction": "The methods span 5.4 GPa, or 29% of their mean size.", "opening_at_the_peak_r2SCAN_ang": 0.55, "Griffith_toughness_r2SCAN_MPa_sqrt_m": [0.61, 0.63], "stiffness_along_the_normal_r2SCAN_GPa": 236, "cut": {"bonds_broken_in_the_cell": "4 Pd–Ge of 2.54 Å, 2 Pd–Ge of 2.65 Å, 4 Ge–Ge of 2.95 Å, 2 Pd–Pd of 2.98 Å", "outermost_atoms": "1 Ge on both faces", "gap_between_its_atomic_planes_ang": 0.91, "bonds_broken_per_nm2": 39.4, "rigid_work_per_broken_bond_r2SCAN_eV": 0.4}, "perfect_crystal_r2SCAN": {"space_group": "Pnma (62)", "conventional_cell_to_which_the_indices_refer": {"a_ang": 5.767, "b_ang": 3.569, "c_ang": 6.276}, "atoms": [{"element": "Ge", "neighbours_ang": "1 Pd at 2.494, 2 Pd at 2.543, 2 Pd at 2.628, 1 Pd at 2.646, 2 Ge at 2.953", "bader_charge_e": 0.38}, {"element": "Pd", "neighbours_ang": "1 Ge at 2.494, 2 Ge at 2.543, 2 Ge at 2.628, 1 Ge at 2.646, 2 Pd at 2.977, 2 Pd at 2.990", "bader_charge_e": -0.38}]}, "rigid_opening_r2SCAN": {"columns": ["opening_ang", "energy_J_per_m2", "traction_GPa"], "rows": ["0 | 0.0 | -0.1", "0.15 | 0.084 | 10.0", "0.3 | 0.282 | 15.6", "0.45 | 0.54 | 18.2", "0.55 | 0.726 | 18.5", "0.6 | 0.82 | 18.5", "0.8 | 1.177 | 16.8", "1.05 | 1.553 | 13.1", "1.4 | 1.928 | 8.37", "1.9 | 2.233 | 4.14", "2.6 | 2.438 | 1.5", "3.6 | 2.524 | 0.4", "apart | 2.557 | –"]}, "starts_on_the_coarser_mesh_r2SCAN": [{"start": "the rigid cut", "work_J_per_m2": 2.42}, {"start": "the rigid cut", "cut": {"bonds_broken_in_the_cell": "2 Pd–Ge of 2.49 Å, 4 Pd–Ge of 2.63 Å, 2 Pd–Pd of 2.98 Å, 4 Pd–Pd of 2.99 Å", "outermost_atoms": "2 Pd on both faces", "gap_between_its_atomic_planes_ang": 1.59}, "work_J_per_m2": 2.44}, {"start": "the potential's lowest", "work_J_per_m2": 2.18, "ended": "as the one given"}, {"start": "a shake of the best", "work_J_per_m2": 2.18}], "relaxed_slab_r2SCAN": {"work_function_eV": 4.74, "outermost_atoms_of_either_face": [{"element": "Ge", "depth_ang": 0.0, "moved_outwards_ang": -0.31, "moved_sideways_ang": 1.9, "neighbours_ang": "1 Pd at 2.505, 2 Pd at 2.635, 1 Ge at 2.712, 2 Pd at 2.886", "bader_charge_e": 0.3}, {"element": "Ge", "depth_ang": 0.31, "moved_outwards_ang": 0.05, "moved_sideways_ang": 0.01, "neighbours_ang": "2 Pd at 2.512, 1 Pd at 2.555, 2 Pd at 2.645", "bader_charge_e": 0.35}, {"element": "Pd", "depth_ang": 0.61, "moved_outwards_ang": -0.07, "moved_sideways_ang": 0.05, "neighbours_ang": "1 Ge at 2.415, 3 Ge at 2.510, 1 Pd at 2.869, 2 Pd at 2.975", "bader_charge_e": -0.38}, {"element": "Pd", "depth_ang": 0.67, "moved_outwards_ang": -0.1, "moved_sideways_ang": 0.04, "neighbours_ang": "1 Ge at 2.555, 2 Ge at 2.585, 2 Ge at 2.635, 1 Pd at 2.887, 2 Pd at 2.960", "bader_charge_e": -0.33}, {"element": "Pd", "depth_ang": 2.14, "moved_outwards_ang": 0.02, "moved_sideways_ang": 0.02, "neighbours_ang": "1 Ge at 2.480, 2 Ge at 2.544, 1 Ge at 2.629, 2 Ge at 2.645, 1 Pd at 2.869, 2 Pd at 2.960, 1 Pd at 3.028", "bader_charge_e": -0.41}], "structure": {"cell_ang": [[3.569, 0.0, 0.0], [0.0, 8.523, 0.0], [0.0, 0.0, 28.6]], "atoms_ang": ["Ge 0.892 -6.128 6.555", "Ge -0.892 -1.955 6.864", "Pd -2.677 -3.698 7.163", "Pd -0.892 0.575 7.220", "Pd -2.677 -1.271 8.693", "Pd -0.892 3.034 8.731", "Ge -2.677 1.192 8.986", "Ge -2.677 4.777 9.578", "Ge -0.892 -1.599 10.476", "Ge -0.892 1.965 11.156", "Pd -2.677 0.141 11.372", "Pd -0.892 4.449 11.375", "Pd -2.677 2.647 12.962", "Pd -0.892 6.935 12.991", "Ge -2.677 5.133 13.168", "Ge -2.677 8.671 13.833", "Ge -0.892 2.317 14.743", "Ge -0.892 5.856 15.407", "Pd -2.677 4.054 15.585", "Pd -0.892 8.342 15.614", "Pd -2.677 6.540 17.200", "Pd -0.892 10.847 17.203", "Ge -2.677 9.024 17.419", "Ge -2.677 12.588 18.099", "Ge -0.892 6.212 18.998", "Ge -0.892 9.796 19.590", "Pd -2.677 7.955 19.844", "Pd -0.892 12.259 19.882", "Pd -2.677 10.414 21.356", "Pd -0.892 14.687 21.412", "Ge -2.677 12.944 21.711", "Ge -4.461 17.117 22.021"]}}, "run_times": ["r²SCAN relaxation of the crystal, in VASP (8 atoms): 919 s on 32 vCPUs (AMD EPYC).", "a search of cuts and their faces on the learned potential PET-MAD (32 atoms): 477 s on 16 vCPUs (AMD EPYC).", "r²SCAN relaxation of a slab, in VASP, 3 runs (32 atoms): 806 to 2,219 s each on 32 vCPUs (AMD EPYC, Intel Xeon).", "r²SCAN trial of moments, in VASP (32 atoms): 1,465 s on 32 vCPUs (AMD EPYC).", "r²SCAN relaxation of a slab, from a shake, in VASP (32 atoms): 2,469 s on 32 vCPUs (AMD EPYC).", "r²SCAN single point of a slab, in VASP, 4 runs (32 atoms): 526 to 3,223 s each on 32 vCPUs (AMD EPYC, Intel Xeon).", "r²SCAN single point of the closed cell, in VASP (32 atoms): 991 s on 32 vCPUs (AMD EPYC).", "r²SCAN single point of a partly opened cut, in VASP, 11 runs (32 atoms): 749 to 1,275 s each on 32 vCPUs (AMD EPYC).", "PBEsol relaxation of the crystal, in VASP (8 atoms): 363 s on 32 vCPUs (AMD EPYC).", "PBEsol single point of the closed cell, in VASP (32 atoms): 766 s on 32 vCPUs (AMD EPYC).", "PBEsol single point of a slab, in VASP, 2 runs (32 atoms): 1,065 to 1,187 s each on 32 vCPUs (AMD EPYC).", "PBEsol single point of a partly opened cut, in VASP (32 atoms): 1,047 s on 32 vCPUs (AMD EPYC).", "RPBE relaxation of the crystal, in VASP (8 atoms): 398 s on 32 vCPUs (AMD EPYC).", "RPBE single point of the closed cell, in VASP (32 atoms): 870 s on 32 vCPUs (AMD EPYC).", "RPBE single point of a slab, in VASP, 2 runs (32 atoms): 996 to 1,404 s each on 32 vCPUs (AMD EPYC, Intel Xeon).", "RPBE single point of a partly opened cut, in VASP (32 atoms): 922 s on 32 vCPUs (AMD EPYC).", "r²SCAN+rVV10 single point of the closed cell, in VASP (32 atoms): 839 s on 32 vCPUs (AMD EPYC).", "r²SCAN+rVV10 single point of a slab, in VASP, 2 runs (32 atoms): 1,493 to 1,702 s each on 32 vCPUs (AMD EPYC).", "r²SCAN+rVV10 single point of a partly opened cut, in VASP (32 atoms): 808 s on 32 vCPUs (AMD EPYC).", "a search of faces in a wider cell on the learned potential PET-MAD, 6 runs (64 atoms): 976 to 3,277 s each on 16 vCPUs (AMD EPYC, Intel Xeon).", "r²SCAN phonons and stiffness of the unstrained crystal, in VASP (32 atoms): 11,900 s on 32 vCPUs (AMD EPYC)."]}